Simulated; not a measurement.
{"formula": "Ga2CrVO6", "space_group": "R3", "property": "magnetocrystalline anisotropy and orbital moments", "method": {"name": "r²SCAN with spin–orbit coupling, in the projected form, by second variation, without the spins' canting", "program": "dft", "known_error": "Our tests hardly cover such a crystal, and so don't give its error. r²SCAN has no unique form for spins that can tilt. On 60 random magnets with small cells, in the DFT code but with older PAW data and coarser k-meshes, the spin–orbit part in its multicollinear form, which we trust less, differed from the projected form's by a median of 21%, and had the other sign for 6."}, "notes": ["The anisotropy is for 0 K, and includes the dipolar energy. We haven't tested the orbital moments against measurements.", "The remaining notes are on the crystal's structure and ground state.", "In our tests on oxides, the gap in r²SCAN with a U missed measured ones by 0.5 eV on average, and was about as often too wide as too narrow.", "r²SCAN+U can choose the wrong magnetic order, or give one to a crystal that really has none."], "caution": "Some of these results are doubtful; see the notes after them.", "structure": {"cell": {"a": 5.021, "c": 13.543}, "sites": [["Ga", "3a", 0, 0, 0], ["Ga", "3a", 0, 0, 0.4977], ["Cr", "3a", 0, 0, 0.7038], ["V", "3a", 0, 0, 0.2074], ["O", "9b", 0.0012, 0.3055, 0.1064], ["O", "9b", 0.0053, 0.7001, 0.6073]], "relaxed_in": "r²SCAN+U (U = 1 eV on Cr and 1 eV on V)", "starting_structure": "a calculated one from the Alexandria database"}, "values": {"anisotropy_constant_MJ_per_m3": -0.21, "anisotropy_energy_meV_per_magnetic_atom": -0.063, "easy_plane_at_right_angles_to": "c", "direction_is_clear_of_the_known_error": null, "field_that_turns_it_out_of_the_plane_T": 0.88, "spin_magnetisation_T": 0.59, "orbital_moments_μB": {"spins along c": {"Cr": -0.023, "V": -0.023}, "spins along a": {"Cr": -0.023, "V": -0.034}}}, "ground_state": {"method": "r²SCAN+U", "program": "dft", "energy_above_hull_meV_per_atom": 33, "magnetic_order": "ferromagnetic"}, "notes_on_the_results": {"notes": ["These values may be far off, even in sign, since it is an insulator whose V has 2 of one spin's d orbitals, and none of the other's, over 80% full.", "Spin–orbit coupling is added to the collinear state by second variation. In r²SCAN the spin moments within atomic spheres are Cr 2.46, V 1.53 μB. This calculation leaves out the U, so its moments and gap differ from the ground state's. The magnetic atoms are taken to be those of Cr and V. Without spin–orbit coupling, and on a rough k-mesh, the gap is about 0.9 eV.", "The spins come out lying in the plane at right angles to c. Along c they cost 0.063 meV per magnetic atom more, so K = −0.206 MJ/m³. In our tests on insulators semilocal functionals have missed by as much as this K, so which direction is easiest is in some doubt.", "In meV per magnetic atom, the energy along a less that along c is made of −0.064 from spin–orbit coupling in second variation and +0.001 from the dipolar fields between the atoms (without a sample's shape). Half the change in each element's spin–orbit energy is Ga +0.001, Cr −0.003, V −0.060, O −0.002. That splits what two elements cause together equally between them, and would add up to the first part if second order were exact.", "Orbital moments are means over a site's atoms, projected on orthogonalised (Löwdin) atomic orbitals, in second variation, and positive where parallel to the atom's spin.", "As a magnet it has no easy axis, and so no magnetic hardness.", "The dipolar part is summed over the spin density of the run without spin–orbit coupling. It leaves out each atom's field on itself, taking an atom to be all the points that lie nearest to it. With touching spheres as the atoms, it would be +0.000 meV per magnetic atom, in place of +0.001.", "In its projected form, r²SCAN sees the spin density only along the direction that is being tested, so a tilt of the spins away from that direction has no exchange field. Symmetry lets the spins cant when they lie along some of these directions. The projected form leaves out the energy of that canting, which can exceed the whole anisotropy, and reverse its sign. Second variation in the multicollinear form, which includes canting but can also give an ion a false anisotropy, above all one of spin ½, would make the whole energy along a less that along c −0.018 meV per magnetic atom, in place of −0.063.", "The finest k-mesh has 1,568 points, with a smearing of 0.05 eV. The directions are compared by their free energies at that smearing. The PAW data and the cutoff, of 594 eV, are the defaults of the DFT code."]}, "run_times": {"this_property": ["r²SCAN single point, 2 runs (10 atoms, spin-polarised): 19 s (98 k-points) and 26 s (196 k-points) on 4 vCPUs (Intel Xeon).", "NumPy and SciPy, dipolar sum over the spin density: 6 s on 4 vCPUs (Intel Xeon).", "r²SCAN single point with force-theorem magnetic anisotropy, continued from the converged state, 2 runs (10 atoms, 196 k-points, 1,568-point k-mesh for the non-self-consistent bands, spin-polarised): 3.3 to 3.9 min each on 4 vCPUs (Intel Xeon).", "Together these used 32 vCPU-minutes."]}}